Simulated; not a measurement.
{"formula": "Sr2LaBiO6", "space_group": "C2/m", "property": "band gap under pressure", "method": {"name": "r²SCAN, from cells of slightly less and more volume with the shape and atoms relaxed, at 0 K", "program": "dft", "known_error": "In our tests of r²SCAN on nine mostly stiff crystals without moments, the gap's dE/d ln V was on average 1.0 eV from the measured one and its dE/dP 7 meV per GPa, though a soft crystal's error per GPa can be many times that."}, "notes": ["The slopes leave out spin–orbit coupling, which can change them.", "The remaining notes are on the crystal's structure and ground state.", "The gap in r²SCAN is typically 20 to 30% too narrow, by our tests."], "caution": "The crystal's structure or ground state is in some doubt; see the notes after the results.", "values": {"gap_slope_with_pressure_meV_per_GPa": 43.5, "gap_slope_with_log_volume_eV": -5.06, "least_direct_gap_slope_with_log_volume_eV": -6.42, "hydrostatic_bulk_modulus_GPa": 116}, "structure": {"cell": {"a": 10.412, "b": 6.103, "c": 6.107, "beta": 124.15}, "sites": [["Sr", "4i", 0.246, 0, 0.7223], ["La", "2a", 0, 0, 0], ["Bi", "2d", 0, 0.5, 0.5], ["O", "4i", 0.2699, 0, 0.1567], ["O", "8j", 0.0656, 0.2598, 0.3337]], "relaxed_in": "r²SCAN", "starting_structure": "a guess, made by putting other elements into a known structure and scaling its cell"}, "ground_state": {"method": "r²SCAN", "program": "dft", "energy_above_hull_meV_per_atom": 21, "band_gap_eV": 2.43, "band_gap_with_spin_orbit_eV": 2.45, "magnetic_order": "none"}, "notes_on_the_results": {"notes": ["With 2% less and more volume (steps of 0.02 in ln V), and the shape and atoms relaxed, the pressure changes by +2.42 and −2.23 GPa, which is a bulk modulus of 116 GPa. Each 1% of volume changes a by 0.36%, b by 0.40% and c by 0.22%, and the angles too.", "The r²SCAN gap changes by +101 meV when squeezed and by −102 meV when stretched, so dE/d ln V is −5.06 eV and dE/dP is 43.5 meV per GPa.", "The least direct gap changes by +129 meV when squeezed and by −127 meV when stretched, so its dE/d ln V is −6.42 eV and its dE/dP is 55.3 meV per GPa.", "The remaining notes are on the crystal's structure and ground state.", "The crystal lies 21 meV per atom above another structure of this formula, one from the Materials Project in space group P2_1/c."]}, "run_times": {"this_property": ["r²SCAN relaxation in a fixed cell, 7 runs (10 atoms, 6×6×6 k-mesh): from 9 s (2 steps) to 23 s (4 steps) on 16 vCPUs (Intel Xeon), summing to 2.0 min.", "r²SCAN single point with band energies, 3 runs (10 atoms, 60 k-points, bands at 73 k-points): 20 to 24 s each on 4 vCPUs (Intel Xeon), summing to 68 s.", "Together these used 37 vCPU-minutes."]}}